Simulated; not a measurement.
{"formula": "MgTi2O5", "space_group": "Cmcm", "property": "relaxed structure and ground state", "method": {"name": "r²SCAN", "program": "dft", "in_general": "The crystal is relaxed with density functional theory in a plane-wave PAW code, using r²SCAN, a meta-GGA functional, with spin. DFT starts from a learned potential's guess (PET-MAD or PET-OMat) where that lies near the starting structure, and from the starting structure too where the guess goes far. A few collinear magnetic orders are tried wherever a moment survives, and the relaxation keeps the starting symmetry unless such an order lowers it. All this is at 0 K, for perfectly ordered crystals, without zero-point energy, spin–orbit coupling, a Hubbard U or long-range dispersion forces.", "caveats": ["Real samples have Mg and Ti partly exchanged. This is the fully ordered structure."]}, "values": {"volume_Å3_per_atom": 11.35, "density_g_per_cm3": 3.66, "formation_energy_eV_per_atom": -3.275, "cohesive_energy_eV_per_atom": 6.44, "band_gap_eV": 3.26, "least_direct_gap_eV": 3.31, "magnetic_order": "none"}, "structure": {"cell": {"a": 3.728, "b": 9.724, "c": 10.015}, "sites": [["Mg", "4c", 0, 0.196, 0.25], ["Ti", "8f", 0, 0.1328, 0.5672], ["O", "4c", 0, 0.7833, 0.25], ["O", "8f", 0, 0.0465, 0.113], ["O", "8f", 0, 0.3137, 0.0623]], "relaxed_in": "r²SCAN", "starting_structure": "a calculated one from the Materials Project", "before_relaxation": {"space_group": "Cmcm", "cell": {"a": 3.741, "b": 9.735, "c": 10.001}, "sites": [["Mg", "4c", 0, 0.1964, 0.25], ["Ti", "8f", 0, 0.1333, 0.5667], ["O", "4c", 0, 0.7832, 0.25], ["O", "8f", 0, 0.0469, 0.1132], ["O", "8f", 0, 0.3134, 0.0621]]}}, "notes_on_the_results": {"notes": ["Relaxed MgTi₂O₅: space group Cmcm, 16 atoms in the primitive cell, 11.35 Å³ per atom, 3.66 g/cm³", "Neighbours: Mg has 6 O (2 at 2.00, 2 at 2.05 and 2 at 2.20 Å). Ti has 6 O at 1.80 to 2.19 Å [TiO₆ octahedron, uneven bonds, angles 77 to 105°]. O1 has 2 Ti at 2.00 Å and 2 Mg at 2.05 Å. O2 has 2 Ti at 1.80 and 1.99 Å and 1 Mg at 2.00 Å. O3 has 3 Ti (2 at 1.94 and 1 at 2.19 Å, the nearest two 149° apart) and 1 Mg at 2.20 Å. The shortest Ti–Ti distance is 2.91 Å, Mg–Ti 3.10 Å and Mg–Mg 3.73 Å.", "Formation energy: −3.275 eV per atom, from hcp Mg (space group P6_3/mmc), ω-Ti (space group P6/mmm, lower in r²SCAN than its usual form) and O₂ molecules.", "Cohesive energy: 6.44 eV per atom, from free atoms. The elements' own are Mg 1.71, Ti 4.68, O 2.84. The calculated values leave out spin–orbit coupling, which lowers the cohesive energy of this crystal by 0.01 eV per atom, to 6.43. That estimate has only the changes in the elements' own cohesive energies.", "Magnetism: no moments survive from a start with parallel spins.", "Band gap (r²SCAN): 3.26 eV, indirect, from Γ to the zone-boundary point k = (0, 1, 0). The least direct gap is 3.31 eV, at Γ. Here k is in the reciprocal axes of the conventional cell."]}, "run_times": {"this_calculation": ["r²SCAN single point, 2 runs (16 atoms): 20 s (48 k-points, spin-polarised) and 36 s (240 k-points) on 4 vCPUs (Intel Xeon).", "r²SCAN relaxation (16 atoms, 48 k-points, 5 steps): 55 s on 4 vCPUs (Intel Xeon).", "r²SCAN single point with band energies (16 atoms, 48 k-points, bands at 84 k-points): 13 s on 16 vCPUs (Intel Xeon).", "r²SCAN single point with band energies (16 atoms, 48 k-points, bands at 8 k-points): 7 s on 4 vCPUs (Intel Xeon).", "Together these used 11 vCPU-minutes."]}}